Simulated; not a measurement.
{"formula": "La2CoN3", "space_group": "Immm", "property": "magnetic ground state among collinear orders", "method": {"name": "r²SCAN", "program": "dft", "known_error": "On metals of V to Ni other than oxides and halides in our tests, it told rightly whether a magnet has a net moment or is an antiferromagnet in 82 of 96, made strong magnets' net moments 14% too large on average, and gave moments to 13 of 22 that have no magnetic order. Its competing phases and elements may have used any of our builds. Put on one zero, their energies agreed within 0.13 meV per atom in nine of ten, but about one magnetic run in fifty ended in another state."}, "notes": ["The moments are spins alone, and a site's is that within a sphere whose radius is about 0.4 of its atom's shortest bond.", "A label such as N1 counts that element's sites, in the structure's order.", "Moments that are too large can reverse the polarisation's sign, as they do in iron.", "In our tests r²SCAN made most magnetic metals' net moments too large, a few by over half. A weak moment can be several times too large, and even a large one may not be real."], "caution": "Some of these results are doubtful; see the notes after them.", "values": {"magnetic_order": "ferromagnetic", "kind_of_order_is_decided_in_this_method": true, "net_moment_μB_per_formula_unit": 2.13, "magnetisation_T": 0.28, "site_moments_μB": {"Co": 1.53, "N1": 0.24, "N2": 0.1}, "spin_polarisation_at_fermi_level_percent": -68, "list_of_orders": [{"order": "parallel spins", "energy_meV_per_magnetic_atom": 0}, {"order": "spins opposed in half of the Co–Co pairs at 3.68 Å, none at 3.81 Å and 1/4 at 6.85 Å", "energy_meV_per_magnetic_atom": 3.6}, {"order": "spins opposed in none of the Co–Co pairs at 3.68 Å, none at 3.81 Å and all at 6.85 Å", "energy_meV_per_magnetic_atom": 6.9}, {"order": "spins opposed in all of the Co–Co pairs at 3.68 Å, none at 3.81 Å and half at 6.85 Å", "energy_meV_per_magnetic_atom": 14.3}, {"order": "spins opposed in none of the Co–Co pairs at 3.68 Å, all at 3.81 Å and half at 6.85 Å", "energy_meV_per_magnetic_atom": 128}]}, "structure": {"cell": {"a": 3.68, "b": 3.819, "c": 12.615}, "sites": [["La", "4i", 0, 0, 0.3543], ["Co", "2a", 0, 0, 0], ["N", "2d", 0.5, 0, 0.5], ["N", "4i", 0, 0, 0.155]], "relaxed_in": "r²SCAN", "starting_structure": "a calculated one from the Open Quantum Materials Database"}, "ground_state": {"method": "r²SCAN", "program": "dft", "energy_above_hull_meV_per_atom": 0}, "notes_on_the_results": {"notes": ["By their coarse meshes of k-points, the list's energies can be several meV off.", "The polarisation is averaged over about 0.1 eV, and is negative since it favours the minority spin.", "The pairs that N bridges at over 140° are Co–N–Co at 3.82 Å (180°).", "This is the lowest state found from 11 collinear starts. The list's distances and energies, per Co, are from rougher runs with fewer k-points, on the structure relaxed from parallel spins. With the full k-points, and relaxed only where that promised a gain, the best other state of short period (spins opposed in none of the pairs at 3.68 Å, none at 3.81 Å and all at 6.85 Å) lies 8.6 meV per Co higher. An order that turns over less often, as with two layers up and two down, or unevenly, as with one spin in four, lies closer to parallel spins, at +5.5 meV per Co with the full k-points, but isn't counted as the best other state. The list leaves out further states, from +198 up."]}}